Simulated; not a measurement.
{"formula": "BaLaInS4", "space_group": "P2_1/m", "property": "effective masses", "method": {"name": "r²SCAN+rVV10 without spin–orbit coupling or phonons, as the bare bands' conductivity masses, averaged over each edge's carriers at 300 K", "program": "The DFT code and BoltzTraP2 26.3.1", "known_error": "In our tests against HSE06 with spin–orbit coupling, r²SCAN's mean masses were 8% off for the electrons of 12 semiconductors and 13% off for the holes of nine, which were mostly too light."}, "notes": ["A carrier's mass is the harmonic mean over directions.", "The distance to the next band is the least at one k-point, among the states within 0.1 eV of the edge.", "Coordinates of k are in the reciprocal axes of the conventional cell.", "The remaining notes are on the crystal's structure and ground state.", "The gap in r²SCAN+rVV10 is typically 20 to 30% too narrow, by our tests."], "structure": {"cell": {"a": 6.905, "b": 6.819, "c": 8.552, "beta": 107.59}, "sites": [["Ba", "2e", 0.2498, 0.25, 0.0586], ["La", "2e", 0.2235, 0.25, 0.5563], ["In", "2e", 0.7625, 0.25, 0.6813], ["S", "2e", 0.5434, 0.25, 0.401], ["S", "2e", 0.5623, 0.25, 0.8685], ["S", "4f", 0.0138, 0.514, 0.7297]], "relaxed_in": "r²SCAN+rVV10", "starting_structure": "a calculated one from the Alexandria database"}, "values": {"electron_mass_mₑ": 0.6, "electron_masses_by_direction_mₑ": {"at 6° from [10−1]": 0.51, "along b": 0.62, "at 7° from [101]": 0.69}, "electron_density_of_states_mass_mₑ": 0.59, "effective_density_of_conduction_states_at_300_K_per_cm3": 1.1e+19, "conduction_bottom_at": "zone-boundary point k = (0.5, 0, 0)", "distance_to_the_next_conduction_band_eV": 0.98, "hole_mass_mₑ": 0.79, "hole_masses_by_direction_mₑ": {"along b": 0.3, "at 8° from a": 3.9, "at 8° from the normal to the ab plane": 4.9}, "hole_density_of_states_mass_mₑ": 1.6, "effective_density_of_valence_states_at_300_K_per_cm3": 5.1e+19, "valence_top_at": "Γ", "distance_to_the_next_valence_band_eV": 0.16}, "ground_state": {"method": "r²SCAN+rVV10", "program": "dft", "energy_above_hull_meV_per_atom": 88, "magnetic_order": "none"}, "run_times": {"this_property": ["r²SCAN+rVV10 single point with band energies, 6 runs (14 atoms, 24 k-points): from 11 s (bands at 48 k-points) to 29 s (bands at 320 k-points) on 16 vCPUs (AMD EPYC), summing to 1.8 min.", "BoltzTraP2, band interpolation and Boltzmann transport (14 atoms, 3 bands, 702 irreducible k-points): 23 s on 4 vCPUs (Intel Xeon).", "Together these used 30 vCPU-minutes."]}}